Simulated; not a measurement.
{"formula": "Ba3SrMg2Te2O12", "space_group": "R3m", "property": "dielectric response", "method": {"name": "r²SCAN perturbation theory, at 0 K", "program": "dft", "known_error": "In our tests against measurements, in r²SCAN, electronic permittivities of main-group and closed-shell compounds were typically 4% too high (65 crystals), and static ones under 20 were 4% off (85, mostly measured at room temperature)."}, "notes": ["The indices and the reflectance, at normal incidence, hold well below the gap and above the vibrations, and the polarisability is by Clausius and Mossotti's relation. A single permittivity is a mean over directions, and the single index and the reflectance follow from the mean electronic permittivity. The principal indices are listed lowest first, and the birefringence is their spread.", "Tensors have x along a and y in the plane of a and b, and a Born tensor is that of the atom at its site's listed position, with a row for each direction of the field. An element's sites are numbered in the structure's order.", "The listed frequencies are harmonic, at Γ and transverse, with each degenerate set given once. Stability away from Γ wasn't calculated.", "The static permittivity is for a cell that keeps its shape, so it leaves out any part from a piezoelectric strain.", "The values leave out spin–orbit coupling.", "The remaining notes are on the crystal's structure and ground state.", "The gap in r²SCAN is typically 20 to 30% too narrow, by our tests."], "structure": {"cell": {"a": 5.719, "c": 27.992}, "sites": [["Ba", "3a", 0, 0, 0], ["Ba", "3a", 0, 0, 0.2495], ["Ba", "3a", 0, 0, 0.4992], ["Sr", "3a", 0, 0, 0.7498], ["Mg", "3a", 0, 0, 0.1242], ["Mg", "3a", 0, 0, 0.6251], ["Te", "3a", 0, 0, 0.3753], ["Te", "3a", 0, 0, 0.8739], ["O", "9b", 0.1579, 0.8421, 0.8335], ["O", "9b", 0.1608, 0.8392, 0.336], ["O", "9b", 0.1739, 0.8261, 0.0815], ["O", "9b", 0.1741, 0.8259, 0.5807]], "relaxed_in": "r²SCAN", "starting_structure": "a calculated one from the Materials Project"}, "values": {"static_permittivity": 15.7, "electronic_permittivity": 3.68, "ionic_permittivity": 12.0, "refractive_index": 1.92, "principal_refractive_indices": [1.917, 1.918, 1.918], "birefringence": 0.001, "reflectance_below_the_gap": 0.099, "electronic_polarisability_Å3_per_formula_unit": 29.8, "static_permittivity_tensor": [[15.9, 0, 0], [0, 15.9, 0], [0, 0, 15.2]], "electronic_permittivity_tensor": [[3.68, 0, 0], [0, 3.68, 0], [0, 0, 3.67]], "born_charges_e": [{"site": "Ba1", "mean": 2.74, "tensor": [[2.74, 0, 0], [0, 2.74, 0], [0, 0, 2.73]]}, {"site": "Ba2", "mean": 2.73, "tensor": [[2.77, 0, 0], [0, 2.77, 0], [0, 0, 2.65]]}, {"site": "Ba3", "mean": 2.74, "tensor": [[2.74, 0, 0], [0, 2.74, 0], [0, 0, 2.75]]}, {"site": "Sr", "mean": 2.58, "tensor": [[2.55, 0, 0], [0, 2.55, 0], [0, 0, 2.64]]}, {"site": "Mg1", "mean": 2.58, "tensor": [[2.56, 0, 0], [0, 2.56, 0], [0, 0, 2.6]]}, {"site": "Mg2", "mean": 2.58, "tensor": [[2.6, 0, 0], [0, 2.6, 0], [0, 0, 2.55]]}, {"site": "Te1", "mean": 4.62, "tensor": [[4.56, 0, 0], [0, 4.56, 0], [0, 0, 4.73]]}, {"site": "Te2", "mean": 4.6, "tensor": [[4.66, 0, 0], [0, 4.66, 0], [0, 0, 4.49]]}, {"site": "O1", "mean": -2.09, "tensor": [[-2.24, 0.21, 0.37], [0.21, -2.0, -0.21], [0.36, -0.21, -2.03]]}, {"site": "O2", "mean": -2.1, "tensor": [[-2.23, 0.21, 0.37], [0.21, -1.99, -0.21], [0.38, -0.22, -2.08]]}, {"site": "O3", "mean": -2.08, "tensor": [[-2.22, 0.34, 0.31], [0.34, -1.83, -0.18], [0.32, -0.18, -2.18]]}, {"site": "O4", "mean": -2.12, "tensor": [[-2.25, 0.22, 0.33], [0.22, -2.01, -0.19], [0.32, -0.18, -2.09]]}], "infrared_active_frequencies_cm-1": [89, 97, 112, 112, 122, 123, 126, 146, 150, 162, 188, 194, 285, 286, 289, 296, 308, 318, 375, 377, 378, 395, 408, 410, 448, 468, 548, 598, 609, 638, 643, 724, 730, 746], "permittivity_that_each_adds": [0.28, 0.98, 0.01, 0.32, 0.74, 0.22, 0.14, 1.95, 1.37, 0.53, 0.04, 0.0, 0.07, 1.53, 1.16, 0.86, 0.07, 0.0, 0.09, 0.33, 0.58, 0.02, 0.02, 0.04, 0.0, 0.0, 0.0, 0.03, 0.01, 0.21, 0.38, 0.0, 0.0, 0.0], "other_optical_frequencies_cm-1": [84, 184, 268, 288], "highest_polar_longitudinal_frequency_cm-1": 747}, "ground_state": {"method": "r²SCAN", "program": "dft", "energy_above_hull_meV_per_atom": 5, "magnetic_order": "none"}, "notes_on_the_results": {"notes": ["Of the 12.0 that the ions add to the mean permittivity, 1.95 comes from the vibration at 146 cm⁻¹ (kinetic energy 56% Ba, 22% Te and 20% O), 1.53 from that at 286 cm⁻¹ (79% Mg and 20% O) and 1.37 from that at 150 cm⁻¹ (54% Ba, 25% Te and 19% O). The lowest vibration that adds 0.1 or more is at 89 cm⁻¹ (42% Ba, 29% Sr, 19% Te and 11% O), and adds 0.28. The polar vibrations' mean frequency, weighted by what each adds and taken over inverse squares, is 161 cm⁻¹.", "The lowest optical vibration's kinetic energy is 100% O, and the highest one's 94% O."]}, "run_times": {"this_property": ["r²SCAN DFPT Γ-point phonons, permittivity and Born charges with their ground state (20 atoms, 32 k-points, further k-points of its own for the field's response): 37 s on 16 vCPUs (AMD EPYC)."]}}